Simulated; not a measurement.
{"fragment": "Ru(cymene)(tmm)", "formula": "RuC14H20", "covered_by": "CO*, 12 in the cell, or 7.5 a nm²", "abbreviations": {"tmm": "trimethylenemethane, C4H6", "cymene": "p-cymene, C10H14"}, "face": "Ru(0001)", "about": "Part of a network of reactions for the thermal atomic layer deposition of Ru on itself. The slab was cut from the crystal at rev-vdW-DF2's lattice (a = 2.711, c = 4.276 Å), and is 6.4 Å thick, with its lowest 50% of atoms held. In rev-vdW-DF2's tests of this slab with Cl, CO and an adatom, a finer k-mesh than the energies' moved an energy of adsorption by up to 0.01 eV (0.5%), a wider cell (where the site was the same) by 0.01 eV (0.6%), and more held layers by 0.07 eV (3.3%), where the percentages are of those energies' mean size.", "method": "Plane-wave PAW DFT in our DFT code. rev-vdW-DF2 made the structures and vibrations, from starts that learned potentials proposed, and r²SCAN+rVV10, optB88-vdW and RPBE are single points on those structures. optB88-vdW is close kin to rev-vdW-DF2, so their agreement shows little. RPBE has no dispersion, so it binds large fragments too weakly, to the slab and to each other. A star marks what is adsorbed. Energies are electronic, with no zero-point energy unless they say so. PET-MAD ran with D3 dispersion. The slab is Ru100, with its lowest 50 atoms held, in a cell of 1.59 nm² by 27.5 Å, with a dipole correction. Its k-mesh is 2×2 shifted for structures and 3×3 shifted for energies, which are extrapolated from a Gaussian smearing of 0.2 eV. Each energy had a search for lower electronic states. rev-vdW-DF2's also tested for a magnet, and the other methods have spin only where it found one. In a bond or a structure the slab's atoms are marked (s) and the layer's (l), and z is from the slab's highest atom under the layer alone. Atoms count as bonded within 1.22 times the sum of their covalent radii plus 0.1 Å, and hollows of different stacking aren't told apart. Wavenumbers are with the slab held still, so by the reduced mass the stretch of a bond to one of its atoms is too low, by up to about half where that atom is much the lighter. The layer is held still too, so the stretch of a heavy atom's bond to one of its light atoms can be several times too low. The layer's copies are spectators, and whatever the equation names is added to them. Every structure has that same count, which stay whole on the slab but are arranged anew, and its energy is taken against the layer alone, as its own search arranged it, which needn't be the lowest way. What is added can squeeze the spectators into the rest of a small cell, which can cost more than on a wide face at this coverage. Only a metal atom that is added, bare or in a complex, may bond to spectators, and not if one of its ligands is their like. Any other bond to one counts as another species, and so as another step. Whether such a layer would form, or last at a process's temperature, isn't tested here.", "the_layer_alone_in_rev-vdW-DF2": {"copies_by_their_bonds": {"C to 1 Ru": 9, "C to 3 Ru": 3}}, "known_errors": ["Against 9 binding energies of H, O and small molecules on Ru, Rh and Ir, derived from measurements, the mean absolute error was 0.33 eV (29% of the mean size) in rev-vdW-DF2, 0.49 (43%) in r²SCAN+rVV10, 0.33 (29%) in optB88-vdW and 0.29 (25%) in RPBE. In rev-vdW-DF2, all of them were too strong. RPBE's error is mostly that of NH₃ and two alkanes, which it binds too weakly or not at all. In rev-vdW-DF2, 7 differences between them of over 0.2 eV (0.61 on average) were 25% off, and 100% had the right sign. So rev-vdW-DF2 missed our pass mark (0.2 eV and 25%, with differences under 50% off and 85% right in sign). Trends between faces are barely tested. No measured case had a halogen, a precursor or a large ligand, or was on Mo or a compound.", "In all 26 whole reactions that were checked against tabulated enthalpies (of metal halides, carbonyls and RuO₄), all four methods put the way from the gaseous precursor to the film too far uphill, by a mean 1.6 to 1.9 eV a molecule (47% to 57% of the mean size). Their spread doesn't show this error, and how it's shared among the steps is unknown.", "That check is of clean faces. Among spectators only two values were checked, water's binding among O on Ru and CO's barrier to burning among O on Rh (with 0.44 of a layer, against the measured 0.5), and the mean absolute error was 0.18 eV (20% of the mean size) in rev-vdW-DF2, 0.33 (37%) in r²SCAN+rVV10, 0.18 (21%) in optB88-vdW and 0.27 (30%) in RPBE. These are too few for a pass.", "A lower arrangement may exist. A fragment that is no step's reactant has seldom had such a start.", "Of 161 random states and tops on covered faces, a search twice as long from another seed found one lower by over 0.1 eV for 29 (18%), by 1.12 eV at most, and only a higher one for 25. It found one for 1 of the 2 that had none.", "In 14 random cases with no spin in the narrower cells, VASP's r²SCAN+rVV10 gave the saddles' heights over their two ends within 0.008 eV of this program's on average (1.0% of their mean size), and 0.04 eV at worst."], "search": "The learned potential PET-MAD relaxed 56 starts, and then 48 changes to the lowest. The starts brought the free molecule down onto the layer or into a hole in it, or took its poses from the clean face, so a lower form may lie behind a barrier. Another learned potential relaxed the lowest again. DFT relaxed 6 of the proposed structures. The given state is from one that was taken from the path of a step.", "reaction": "Ru(cymene)(tmm)(g) → Ru(cymene)(tmm)*", "its_energy_eV": {"covered": {"rev-vdW-DF2": -1.83, "r²SCAN+rVV10": -2.24, "optB88-vdW": -1.84, "RPBE": 1.44, "range": "3.68 eV, 200% of their mean size (0.41 eV without RPBE)", "signs": "differ, but only by RPBE's"}, "clean": {"rev-vdW-DF2": -1.8, "r²SCAN+rVV10": -2.28, "optB88-vdW": -1.74, "RPBE": 1.04}}, "rise_from_the_clean_face_eV": {"rev-vdW-DF2": -0.04, "r²SCAN+rVV10": 0.04, "optB88-vdW": -0.1, "RPBE": 0.4, "range": "0.50 eV, 345% of their mean size (0.14 eV without RPBE)", "signs": "differ"}, "in_rev-vdW-DF2": {"bonded": "C to 1 Ru (×2)", "bonded_on_the_clean_face": "C to 1 Ru (×3); H to 1 Ru", "bonds_to_the_slab_Å": {"C2–Ru(s)": [2.52], "C9–Ru(s)": [2.23]}, "own_bonds_Å": {"Ru1–C2": 2.22, "Ru1–C5": 2.05, "C2–C5": 1.45, "Ru1–C6": 2.19, "C5–C6": 1.43, "Ru1–C9": 2.37, "C5–C9": 1.48, "C9–H10": 1.15, "Ru1–C16": 2.2, "C12–C16": 1.5, "Ru1–C17": 2.17, "C16–C17": 1.43, "Ru1–C19": 2.24, "C17–C19": 1.43, "Ru1–C21": 2.28, "C19–C21": 1.42, "C21–C22": 1.52, "C22–C24": 1.53, "C22–C28": 1.54, "Ru1–C32": 2.26, "C21–C32": 1.43, "Ru1–C34": 2.21, "C16–C34": 1.43, "C32–C34": 1.41}, "bader_charge_e": 0.51, "bader_charges_e": {"Ru1": 0.71, "C2": -0.25, "C5": -0.15, "C6": -0.12, "C9": -0.31, "C12": 0.04, "C16": -0.06, "C17": -0.07, "C19": -0.09, "C21": -0.06, "C22": 0.08, "C24": 0.02, "C28": 0.02, "C32": -0.1, "C34": -0.07}, "work_function_eV": {"the_layer_alone": 6.45, "with_it": 4.68}, "wavenumbers_cm-1": "30 38 44 56 74 88 99 116 141 159 170 182 187 206 266 287 293 305 320 327 341 358 377 379 416 424 433 450 480 491 548 567 622 647 679 682 775 786 794 812 842 851 861 883 890 907 923 927 946 948 952 970 986 989 1020 1027 1048 1077 1107 1119 1149 1190 1204 1254 1263 1269 1283 1306 1319 1337 1353 1373 1374 1375 1377 1423 1429 1434 1436 1441 1452 1455 1458 1471 1514 2527 2749 2904 2929 2941 2946 2996 3006 3012 3020 3026 3036 3040 3066 3089 3100 3109 3126 3154 3164", "to_the_nearest_spectators_Å": ["H8–O(l) 2.24", "H7–O(l) 2.30", "H35–O(l) 2.43"], "structure_Å": "Ru1 0.00 0.00 4.02; C2 1.43 -0.27 2.34; H3 1.35 0.76 1.91; H4 2.39 -0.62 2.70; C5 0.29 -1.16 2.37; C6 0.25 -2.10 3.44; H7 1.19 -2.53 3.79; H8 -0.64 -2.71 3.58; C9 -0.99 -0.56 1.94; H10 -1.01 0.58 1.99; H11 -1.90 -1.05 2.31; C12 2.70 0.05 5.99; H13 3.35 0.50 5.23; H14 2.83 -1.04 5.98; H15 3.03 0.42 6.98; C16 1.26 0.43 5.77; C17 0.19 -0.43 6.15; H18 0.43 -1.41 6.56; C19 -1.17 -0.07 5.93; H20 -1.96 -0.78 6.19; C21 -1.50 1.15 5.29; C22 -2.94 1.57 5.00; H23 -3.02 2.60 5.41; C24 -3.99 0.70 5.69; H25 -3.99 -0.33 5.29; H26 -3.83 0.65 6.78; H27 -4.99 1.12 5.51; C28 -3.23 1.66 3.50; H29 -4.22 2.10 3.34; H30 -3.24 0.65 3.06; H31 -2.49 2.27 2.96; C32 -0.43 2.03 4.92; H33 -0.66 2.96 4.39; C34 0.91 1.67 5.14; H35 1.70 2.32 4.76; Ru(s) 1.65 0.29 -0.11; Ru(s) -1.09 0.32 -0.10; O(l) -2.49 -3.44 2.55; O(l) 2.94 -3.37 2.56; O(l) 1.64 3.30 2.53"}, "run_times": ["a search for a fragment's layers with the learned potential PET-MAD (162 atoms): 6,387 s on 16 vCPUs (Intel Xeon).", "anneals by molecular dynamics, and relaxations with a learned potential, and not DFT (124 atoms): 108 s on one shared H100.", "relaxations with a learned potential, and not DFT, 2 runs (124 to 159 atoms): 2 to 3 s each on one shared H100.", "rev-vdW-DF2 relaxation of a slab in our DFT code, 10 runs (124 to 159 atoms): 232 to 3,514 s each on 16 vCPUs (AMD EPYC, Intel Xeon).", "rev-vdW-DF2 single point on a slab in our DFT code, with a search for lower electronic states, 3 runs (124 atoms): 91 to 3,045 s each on 16 vCPUs (AMD EPYC, Intel Xeon).", "a search for a fragment's poses with the learned potential PET-MAD (135 atoms): 1,266 s on 16 vCPUs (AMD EPYC).", "a search for a fragment's poses among spectators with the learned potential PET-MAD (159 atoms): 858 s on 16 vCPUs (Intel Xeon).", "r²SCAN+rVV10 single point on a slab in our DFT code, with a search for lower electronic states, 2 runs (124 to 159 atoms): 602 to 1,275 s each on 16 vCPUs (AMD EPYC, Intel Xeon).", "optB88-vdW single point on a slab in our DFT code, with a search for lower electronic states, 2 runs (124 to 159 atoms): 196 to 215 s each on 16 vCPUs (AMD EPYC, Intel Xeon).", "RPBE single point on a slab in our DFT code, with a search for lower electronic states, 2 runs (124 to 159 atoms): 128 to 228 s each on 16 vCPUs (AMD EPYC, Intel Xeon).", "a run of our DFT code that needed more memory (159 atoms): 576 s on 16 vCPUs (Intel Xeon).", "rev-vdW-DF2 single point on a slab in our DFT code, with a search for lower electronic states (159 atoms): 471 s on 32 vCPUs (AMD EPYC).", "rev-vdW-DF2 force constants of an adsorbate by finite differences in our DFT code, 6 runs (159 atoms): 1,229 to 6,542 s each on 16 vCPUs (AMD EPYC, Intel Xeon)."]}